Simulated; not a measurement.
{"formula": "La2Rh4PdSb3", "space_group": "P-4m2", "property": "relaxed structure and formation energy", "method": {"name": "r²SCAN", "program": "dft", "known_error": "On compounds other than oxides and halides in our tests, it missed measured formation enthalpies by 0.06 eV per atom and volumes by 1.6% on average. Its competing phases and elements may have used any of our builds. Put on one zero, their energies agreed within 0.13 meV per atom in nine of ten, but about one magnetic run in fifty ended in another state."}, "notes": ["A learned potential took the relaxation's first steps, and DFT finished it. No distortion of lower symmetry was looked for, except any that an order of spins or orbitals brings, so the crystal may be unstable against one.", "The values with spin–orbit coupling rest on a further run, with no atom moved. All the others leave it out.", "The hull is built from a list of measured and predicted phases of these elements, in the same method. Most of those were relaxed by a learned potential and then loosely by DFT, which in a few left the potential's cell as it was.", "In our tests the cohesive energies of 22 transition metals missed by 0.4 eV per atom on average, and a compound carries its elements' errors in proportion.", "The states at the Fermi level are averaged over about 0.1 eV.", "A label such as Rh1 counts that element's sites, in the structure's order.", "Our list of phases has no other structure of this formula, so none was compared."], "values": {"formation_energy_eV_per_atom": -0.862, "energy_above_hull_meV_per_atom": 19, "cohesive_energy_eV_per_atom": 5.0, "band_gap_eV": 0.0, "states_at_fermi_level_per_eV_per_atom": 0.55, "unenhanced_sommerfeld_coefficient_mJ_per_K2_per_mol_of_atoms": 1.29, "density_g_per_cm3": 9.2, "volume_Å3_per_atom": 20.96, "magnetic_order": "none", "formation_energy_with_spin_orbit_eV_per_atom": -0.858, "band_gap_with_spin_orbit_eV": 0.0, "states_at_fermi_level_with_spin_orbit_per_eV_per_atom": 0.55, "dimensions_of_bonding": 3, "is_polar": false, "nearest_neighbours_Å": {"Rh–Sb": 2.54, "Rh–Pd": 2.69, "La–Rh": 3.22}, "neighbours": {"La": "8 Rh (4 at 3.22 and 4 at 3.69 Å), 2 Pd at 3.39 Å and 6 Sb (2 at 3.39 and 4 at 3.42 Å)", "Rh1 and Rh2": "4 Sb at 2.62 Å, 4 Rh at 3.06 Å and 4 La at 3.69 Å", "Rh3": "3 Sb (1 at 2.54 and 2 at 2.69 Å), 2 Pd at 2.69 Å and 4 La at 3.22 Å", "Pd": "4 Rh at 2.69 Å, 4 Sb at 3.06 Å and 4 La at 3.39 Å [distorted cuboctahedron]", "Sb1": "4 Rh at 2.69 Å, 4 Pd at 3.06 Å and 4 La at 3.39 Å [distorted cuboctahedron]", "Sb2": "5 Rh (1 at 2.54 and 4 at 2.62 Å) and 4 La at 3.42 Å"}, "lowest_mixture_of_other_formulas": [{"formula": "LaRh3Sb2", "space_group": "C2/m", "share_of_atoms": 0.759, "formation_energy_eV_per_atom": -0.821, "structure_is_from": "Alexandria"}, {"formula": "LaPdSb", "space_group": "P6_3/mmc", "share_of_atoms": 0.135, "formation_energy_eV_per_atom": -1.268, "structure_is_from": "the Materials Project"}, {"formula": "La8Pd24Sb", "space_group": "Pm-3m", "share_of_atoms": 0.076, "formation_energy_eV_per_atom": -0.854, "structure_is_by_analogy": true}, {"formula": "LaRh2", "space_group": "Fd-3m", "share_of_atoms": 0.031, "formation_energy_eV_per_atom": -0.731, "structure_is_from": "the Materials Project"}], "energy_above_that_mixture_meV_per_atom": 19}, "structure": {"cell": {"a": 4.325, "c": 11.203}, "sites": [["La", "2g", 0, 0.5, 0.2674], ["Rh", "1a", 0, 0, 0], ["Rh", "1b", 0.5, 0.5, 0], ["Rh", "2g", 0, 0.5, 0.642], ["Pd", "1c", 0.5, 0.5, 0.5], ["Sb", "1d", 0, 0, 0.5], ["Sb", "2g", 0, 0.5, 0.8687]], "relaxed_in": "r²SCAN", "before_relaxation": {"source": "a calculated one from the Alexandria database", "space_group": "P-4m2", "cell": {"a": 4.213, "c": 11.948}, "sites": [["La", "2g", 0, 0.5, 0.2723], ["Rh", "1a", 0, 0, 0], ["Rh", "1b", 0.5, 0.5, 0], ["Rh", "2g", 0, 0.5, 0.656], ["Pd", "1c", 0.5, 0.5, 0.5], ["Sb", "1d", 0, 0, 0.5], ["Sb", "2g", 0, 0.5, 0.871]]}}, "notes_on_the_results": {"notes": ["The formation energy is relative to double hcp La, fcc Rh, fcc Pd (ferromagnetic in r²SCAN, unlike the real metal; the moments lower that metal by about 10 meV per Pd atom) and rhombohedral Sb.", "No lower state came from starting with parallel or opposed spins."]}, "run_times": {"relaxation_and_ground_state": ["The learned potential PET-MAD, first guess at the structure, which DFT may not use (10 atoms): 12 s on 4 vCPUs (AMD EPYC).", "r²SCAN single point, 11 runs: from 14 s (10 atoms, 144 k-points, light settings) to 69 s (20 atoms, 72 k-points, spin-polarised, light settings) on 4 vCPUs (AMD EPYC), summing to 5.2 min.", "r²SCAN single point (20 atoms, 72 k-points, spin-polarised, light settings): 29 s on 16 vCPUs (AMD EPYC).", "r²SCAN relaxation (10 atoms, 196 k-points, 8 steps): 23 s on 16 vCPUs (AMD EPYC).", "r²SCAN single point with band energies (10 atoms, 256 k-points, bands at 121 k-points): 18 s on 16 vCPUs (AMD EPYC).", "r²SCAN single point with density of states (10 atoms, 147 k-points, 1,176-point k-mesh for the density of states): 15 s on 16 vCPUs (AMD EPYC).", "r²SCAN+SOC single point with density of states (10 atoms, 147 k-points, 1,176-point k-mesh for the density of states): 48 s on 16 vCPUs (AMD EPYC).", "Together these used 57 vCPU-minutes."]}}